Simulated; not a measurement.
{"formula": "AgMgScF6", "space_group": "P-31c", "property": "orbital make-up of the electronic states", "method": {"name": "r²SCAN, with Löwdin's projections of the states", "program": "our DFT code", "known_error": "In our tests on 61 crystals, our DFT code and VASP agreed within 0.05 eV on a centre and 1 point on a share nine times in ten, but another choice of orbitals often changes a share by 10 to 60% of itself, and typically moves a centre by 0.1 eV, or by 0.3 for an early metal's d and 0.7 for a metal's p."}, "notes": ["Our DFT code projects the states on free atoms' orbitals, made orthogonal by Löwdin's method, and our own script averages over energy, so counts and shares are approximate.", "A shell's centre is the mean energy of the middle 80% of its filled states, over all its element's atoms, and its marks are the means around their 10% and 90% points. Its count includes its share of the bonds, so a formally empty shell has one too.", "What a shell has below the lowest energy that is counted, as in the 2s bands of N, O and F, is left out, so its count can be short.", "Energies are from the valence-band top, and states are counted down to −12 eV. A shell may have gaps between its marks, so its centre is a mean and needn't be a level. Weight in a distant band can pull a mark far out, and the centre too.", "The shares of the highest filled and the lowest empty state are means over any states that are degenerate with them. Those within 0.3 eV can differ, since a flatter band nearby can outweigh that state.", "The d shell of Sc is wide enough to take in part of the neighbours' states, so its weight in the filled states can be too high.", "The remaining notes are on the crystal's structure and ground state.", "r²SCAN puts Cu's and Ag's filled d levels too high, so such a compound's gap is typically 1 to 2 eV too narrow, and can close."], "caution": "Some of these results are doubtful; see the notes after them.", "structure": {"cell": {"a": 5.403, "c": 9.994}, "sites": [["Ag", "2b", 0, 0, 0], ["Mg", "2c", "1/3", "2/3", 0.25], ["Sc", "2d", "2/3", "1/3", 0.25], ["F", "12i", 0.0044, 0.3758, 0.1436]], "relaxed_in": "r²SCAN", "starting_structure": "a calculated one from the Alexandria database"}, "values": {"filled_shells": {"Ag 4d": {"electrons_per_atom": 10.0, "centre_eV": -0.54, "lower_mark_eV": -1.7, "upper_mark_eV": -0.1}, "Sc 3d": {"electrons_per_atom": 1.0, "centre_eV": -4.81, "lower_mark_eV": -5.5, "upper_mark_eV": -3.6}, "F 2p": {"electrons_per_atom": 5.7, "centre_eV": -4.14, "lower_mark_eV": -5.3, "upper_mark_eV": -3.3}}, "shares_within_0.3_eV_of_the_valence_band_top_percent": {"Ag 4d": 87, "F 2p": 12, "Sc 3d": 1, "the rest": 1}, "shares_within_0.3_eV_of_the_conduction_band_bottom_percent": {"F 2p": 3, "Sc 3d": 1, "the rest": 96}, "shares_of_the_highest_filled_state_percent": {"Ag 4d": 83, "F 2p": 16, "the rest": 1}, "shares_of_the_lowest_empty_state_percent": {"F 2p": 2, "the rest": 98}}, "ground_state": {"method": "r²SCAN", "program": "our DFT code", "energy_above_hull_meV_per_atom": 52, "magnetic_order": "none"}, "notes_on_the_results": {"notes": ["The rest of the states lies in shells that aren't named, such as most elements' outer s, or in no orbital, as between the atoms. At the conduction-band bottom it is so large that the named shells are a poor description. Most metals' empty p shells aren't projected on, so their neighbours' counts and shares take in part of that weight."]}, "run_times": {"this_property": ["Our DFT code, r²SCAN single point with density of states (18 atoms, 108 k-points, 864-point k-mesh for the density of states): 14 s on 16 vCPUs (AMD EPYC)."]}}